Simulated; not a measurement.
{"formula": "Rh2Cu3Zn3", "space_group": "Pmmm", "property": "orbital make-up of the electronic states", "method": {"name": "r²SCAN, with Löwdin's projections of the states", "program": "our DFT code", "known_error": "In our tests on 61 crystals, our DFT code and VASP agreed within 0.05 eV on a centre and 1 point on a share nine times in ten, but another choice of orbitals often changes a share by 10 to 60% of itself, and typically moves a centre by 0.1 eV, or by 0.3 for an early metal's d and 0.7 for a metal's p."}, "notes": ["Our DFT code projects the states on free atoms' orbitals, made orthogonal by Löwdin's method, and our own script averages over energy, so counts and shares are approximate.", "A shell's centre is the mean energy of the middle 80% of its filled states, over all its element's atoms, and its marks are the means around their 10% and 90% points. Its count includes its share of the bonds, so a formally empty shell has one too.", "In our tests against measurement (in arXiv:1505.05245 and arXiv:2007.11150), r²SCAN put the d states of Zn and Cd 1.6 to 3.2 eV too high.", "Energies are from the Fermi level, and states are counted down to −12 eV, or −17 for Zn 3d. A shell may have gaps between its marks, so its centre is a mean and needn't be a level. Weight in a distant band can pull a mark far out, and the centre too.", "Densities of states are of both spins, and are converged to about 5%, except beside narrow peaks and in dips. Those at the Fermi level are averaged over about 0.1 eV, so beside a steep edge they take in its tail."], "caution": "Some of these results are doubtful; see the notes after them.", "values": {"filled_shells": {"Rh 4d": {"electrons_per_atom": 8.8, "centre_eV": -2.25, "lower_mark_eV": -4.8, "upper_mark_eV": -0.7}, "Cu 3d": {"electrons_per_atom": 9.8, "centre_eV": -2.78, "lower_mark_eV": -4.0, "upper_mark_eV": -1.4}, "Zn 3d": {"electrons_per_atom": 10.0, "centre_eV": -7.29, "lower_mark_eV": -7.8, "upper_mark_eV": -6.6}}, "states_at_the_fermi_level_per_eV_per_atom": 0.26, "mean_states_per_eV_per_atom_in_ranges_from_the_fermi_level": {"−1.5 to 0 eV": 0.89, "−0.3 to 0 eV": 0.37, "0 to 0.3 eV": 0.24, "0 to 1.5 eV": 0.27}, "shares_at_the_fermi_level_percent": {"Rh 4d": 47, "Cu 3d": 10, "Zn 3d": 1, "the rest": 43}, "states_at_the_fermi_level_per_eV_per_atom_of_its_element": {"Rh 4d": 0.49, "Cu 3d": 0.068, "Zn 3d": 0.007}}, "structure": {"cell": {"a": 3.751, "b": 3.847, "c": 7.038}, "sites": [["Rh", "2q", 0, 0, 0.2527], ["Cu", "1e", 0, 0.5, 0], ["Cu", "2t", 0.5, 0.5, 0.2449], ["Zn", "1b", 0.5, 0, 0], ["Zn", "1d", 0.5, 0, 0.5], ["Zn", "1g", 0, 0.5, 0.5]], "relaxed_in": "r²SCAN", "starting_structure": "a calculated one from the Alexandria database"}, "ground_state": {"method": "r²SCAN", "program": "our DFT code", "energy_above_hull_meV_per_atom": 9, "magnetic_order": "none"}, "notes_on_the_results": {"notes": ["Within 1.5 eV of the Fermi level the density of states, per eV and atom and averaged over about 0.1 eV, is highest (1.90) at the lower end of that range. Within 1.5 eV of the Fermi level it is lowest (0.19) at +0.65 eV.", "The rest of the states lies in shells that aren't named, such as most elements' outer s, or in no orbital, as between the atoms. At the Fermi level it is so large that the named shells are a poor description. Most metals' empty p shells aren't projected on, so their neighbours' counts and shares take in part of that weight."]}, "run_times": {"this_property": ["Our DFT code, r²SCAN single point with density of states (8 atoms, 450 k-points, 3,060-point k-mesh for the density of states): 25 s on 16 vCPUs (AMD EPYC)."]}}